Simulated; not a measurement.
{"material": "amorphous Ga₀.₆Ta₀.₄O₁.₉ on Si", "family": "amorphous insulators on silicon, germanium and other cubic channels", "design": {"channel": "Si", "host": "Ga", "guest": "Ta", "share": 0.4, "nitrogen": 0}, "what": "one cell of amorphous Ga₀.₆Ta₀.₄O₁.₉", "formula": "Ga23Ta15O72", "method": "Quenched from the melt with the learned potential PET-MAD, which also gave the vibrations, and relaxed with its cell in r²SCAN (our DFT code). The gap with vibrations is from one snapshot, so its difference from the gap at rest is noisy. A gap is at Γ. It passes over one filled level for every 20 anions, and up to as many empty ones that are spread over fewer than ten atoms. The optical permittivity is from r²SCAN in VASP.", "check_against_measurements": {"summary": "This method failed its check, against internal photoemission from one group on 12 channels and photoemission from seven groups on silicon. Between channels, a change in the insulator's conduction edge over the channel's valence edge was 0.68 eV off (root mean square), where 0.5 was allowed and predicting no change gives 0.70. A change of insulator was 0.69 eV off for electrons, against 0.64, and 0.87 for holes, against 0.92. Without silica, both were about twice as far off as predicting no change. Against internal photoemission, the conduction edges of insulators other than silica lay 0.5 eV too low on silicon, on average, and 0.5 eV too high on germanium. Barriers for holes were 0.7 eV too high on average, and Al₂O₃'s and HfO₂'s on silicon 0.9 to 2.3 eV too high. Nine of the alloy channels weren't compared, SiGe among them. The channel's gap, which the barrier for electrons subtracts, is unchecked, as are the density, the permittivity and the bonds.", "properties": {}}, "caveats": ["By our own rule, a cell is partly crystallised if its cations' strongest Bragg peak is over half a perfect crystal's. Glassy ones have 0.15 to 0.4 of it, and some lie between.", "The hybrid's gaps of these glasses can miss those of real films by about 2 eV either way. Silica's is 9.9 eV against a measured 8.9 (Afanas'ev and Stesmans, 2000)."], "quench_ps": 13.8, "partly_crystallised": false, "density_g_cm3": 5.851, "optical_permittivity_zz": 3.477, "gap_ev": {"r2scan": 3.895, "hse06": 5.035, "dielectric_dependent_pbe0": 6.16, "dielectric_dependent_pbe0_with_vibrations": 5.959}, "cations": {"Ga": {"anions_around": 4.261, "median_bond_angstrom": 1.866}, "Ta": {"anions_around": 5.333, "median_bond_angstrom": 1.935}}, "largest_force_left_ev_angstrom": 0.045, "structure_from_learned_potential": {"lattice_angstrom": [[11.574, 0.0, 0.0], [0.0, 11.574, 0.0], [0.0, 0.0, 11.574]], "sites_fractional": [["Ta", 0.5331, 0.6899, 0.1307], ["O", 0.9943, 0.9743, 0.8205], ["O", 0.1579, 0.8839, 0.6159], ["Ta", 0.286, 0.1831, 0.1695], ["Ga", 0.0796, 0.794, 0.1236], ["Ta", 0.9621, 0.6072, 0.3463], ["O", 0.7582, 0.3288, 0.0291], ["Ga", 0.8761, 0.3794, 0.1419], ["Ga", 0.1967, 0.7168, 0.358], ["O", 0.0721, 0.686, 0.2469], ["Ga", 0.2952, 0.4834, 0.2358], ["O", 0.3051, 0.7363, 0.2373], ["O", 0.6423, 0.7863, 0.0642], ["Ga", 0.747, 0.1732, 0.9801], ["Ga", 0.5348, 0.0287, 0.848], ["Ga", 0.3653, 0.2725, 0.8974], ["O", 0.7267, 0.6148, 0.8601], ["O", 0.3048, 0.9327, 0.0686], ["Ga", 0.1278, 0.9798, 0.7352], ["O", 0.9232, 0.4947, 0.2425], ["O", 0.4062, 0.6955, 0.0299], ["O", 0.7858, 0.1188, 0.8384], ["O", 0.2611, 0.8671, 0.4015], ["Ta", 0.3304, 0.8975, 0.2259], ["O", 0.1552, 0.1023, 0.413], ["O", 0.248, 0.2763, 0.6802], ["Ga", 0.9856, 0.3544, 0.5313], ["O", 0.0647, 0.7017, 0.4654], ["O", 0.9761, 0.946, 0.4579], ["O", 0.5685, 0.0201, 0.6897], ["O", 0.439, 0.6521, 0.5034], ["O", 0.5604, 0.1603, 0.5157], ["O", 0.9534, 0.6604, 0.8155], ["O", 0.4412, 0.5459, 0.2401], ["Ta", 0.8442, 0.9868, 0.7675], ["Ta", 0.6235, 0.0023, 0.524], ["O", 0.2684, 0.3256, 0.2398], ["O", 0.3812, 0.8215, 0.6523], ["O", 0.3912, 0.4445, 0.4574], ["O", 0.1472, 0.1335, 0.109], ["Ga", 0.494, 0.3021, 0.4705], ["O", 0.0957, 0.1252, 0.666], ["O", 0.0208, 0.3297, 0.0875], ["O", 0.3808, 0.2144, 0.0459], ["Ta", 0.8031, 0.1177, 0.2521], ["Ta", 0.8202, 0.7186, 0.7583], ["O", 0.0184, 0.1956, 0.885], ["O", 0.792, 0.6431, 0.6246], ["O", 0.7953, 0.0364, 0.6185], ["O", 0.9499, 0.7574, 0.0502], ["Ga", 0.1383, 0.4073, 0.015], ["O", 0.9285, 0.2223, 0.4823], ["O", 0.9146, 0.4904, 0.4796], ["Ga", 0.0734, 0.9918, 0.3376], ["O", 0.8703, 0.5122, 0.017], ["O", 0.5795, 0.6947, 0.2953], ["Ta", 0.3202, 0.847, 0.9265], ["O", 0.6875, 0.0261, 0.1879], ["O", 0.3444, 0.0637, 0.2629], ["O", 0.746, 0.0736, 0.4061], ["O", 0.7527, 0.8641, 0.822], ["O", 0.696, 0.8589, 0.49], ["O", 0.2066, 0.5489, 0.3576], ["Ga", 0.8869, 0.0763, 0.4945], ["O", 0.3514, 0.2311, 0.4466], ["O", 0.8433, 0.7078, 0.3436], ["O", 0.0059, 0.3626, 0.6913], ["O", 0.432, 0.4034, 0.8504], ["O", 0.1084, 0.5434, 0.9401], ["Ga", 0.6052, 0.9408, 0.0862], ["Ga", 0.2579, 0.6164, 0.9732], ["Ga", 0.2418, 0.4742, 0.4976], ["Ta", 0.3745, 0.6635, 0.6623], ["O", 0.6121, 0.5527, 0.0722], ["O", 0.1428, 0.349, 0.4897], ["Ga", 0.3295, 0.9181, 0.5376], ["Ta", 0.5121, 0.5478, 0.3924], ["O", 0.4878, 0.8748, 0.1845], ["Ga", 0.9758, 0.6285, 0.9685], ["O", 0.2454, 0.576, 0.6178], ["Ga", 0.7665, 0.5102, 0.5458], ["O", 0.2436, 0.9523, 0.8382], ["O", 0.4346, 0.1513, 0.8151], ["O", 0.2063, 0.3139, 0.9017], ["Ga", 0.6965, 0.7372, 0.3983], ["O", 0.4748, 0.8967, 0.9085], ["O", 0.8062, 0.2771, 0.2453], ["Ga", 0.023, 0.8267, 0.5563], ["O", 0.3129, 0.6915, 0.8322], ["O", 0.5835, 0.3984, 0.3863], ["O", 0.6171, 0.0664, 0.98], ["O", 0.5078, 0.58, 0.7128], ["O", 0.3208, 0.0677, 0.603], ["O", 0.952, 0.0674, 0.2713], ["O", 0.1381, 0.9083, 0.2196], ["Ta", 0.2234, 0.1921, 0.5265], ["O", 0.8656, 0.1218, 0.0758], ["O", 0.2613, 0.4919, 0.0802], ["O", 0.6788, 0.4163, 0.6286], ["Ga", 0.0114, 0.1725, 0.0393], ["Ta", 0.1046, 0.2617, 0.7649], ["Ga", 0.4562, 0.1461, 0.653], ["O", 0.4744, 0.3108, 0.6384], ["O", 0.4839, 0.9467, 0.4747], ["O", 0.9073, 0.8364, 0.6652], ["Ta", 0.7153, 0.491, 0.9639], ["O", 0.1872, 0.7586, 0.0073], ["O", 0.6678, 0.5885, 0.4502], ["O", 0.6557, 0.3877, 0.8527], ["Ta", 0.5487, 0.4233, 0.733]]}, "structure_after_r2scan": {"lattice_angstrom": [[11.666, -0.184, 0.42], [-0.184, 11.441, -0.25], [0.42, -0.25, 11.654]], "sites_fractional": [["Ta", 0.5348, 0.6845, 0.1311], ["O", 0.9835, 0.9855, 0.8224], ["O", 0.1544, 0.8952, 0.6096], ["Ta", 0.2782, 0.181, 0.1661], ["Ga", 0.0865, 0.7767, 0.1304], ["Ta", 0.9542, 0.6071, 0.3442], ["O", 0.7523, 0.325, 0.0337], ["Ga", 0.8647, 0.3798, 0.1405], ["Ga", 0.199, 0.7119, 0.3561], ["O", 0.08, 0.6609, 0.243], ["Ga", 0.2986, 0.4813, 0.2319], ["O", 0.3015, 0.731, 0.2244], ["O", 0.643, 0.7847, 0.0561], ["Ga", 0.7437, 0.1667, 0.9889], ["Ga", 0.5324, 0.0373, 0.8529], ["Ga", 0.3625, 0.2823, 0.9035], ["O", 0.7317, 0.6063, 0.8577], ["O", 0.3086, 0.9331, 0.0657], ["Ga", 0.1216, 0.9871, 0.7376], ["O", 0.8917, 0.5055, 0.2386], ["O", 0.4213, 0.6619, 0.0295], ["O", 0.7738, 0.117, 0.8414], ["O", 0.2724, 0.8613, 0.399], ["Ta", 0.3269, 0.8958, 0.2213], ["O", 0.1546, 0.1045, 0.4137], ["O", 0.2429, 0.2931, 0.6732], ["Ga", 0.9903, 0.3589, 0.5336], ["O", 0.0618, 0.7057, 0.4581], ["O", 0.9728, 0.9508, 0.4565], ["O", 0.5641, 0.0223, 0.6921], ["O", 0.4556, 0.6544, 0.5039], ["O", 0.5633, 0.1634, 0.5225], ["O", 0.96, 0.6672, 0.8129], ["O", 0.4469, 0.5393, 0.2418], ["Ta", 0.8392, 0.9859, 0.7651], ["Ta", 0.6204, 0.0013, 0.5282], ["O", 0.2639, 0.3229, 0.2453], ["O", 0.3689, 0.826, 0.6527], ["O", 0.3995, 0.444, 0.465], ["O", 0.1412, 0.1343, 0.1034], ["Ga", 0.4985, 0.3011, 0.477], ["O", 0.0941, 0.1321, 0.6701], ["O", 0.0148, 0.3322, 0.0975], ["O", 0.3784, 0.2219, 0.0456], ["Ta", 0.8041, 0.114, 0.2521], ["Ta", 0.826, 0.7144, 0.7612], ["O", 0.0076, 0.2128, 0.8885], ["O", 0.7999, 0.6401, 0.6248], ["O", 0.7919, 0.0361, 0.6224], ["O", 0.961, 0.745, 0.0567], ["Ga", 0.1331, 0.4081, 0.0171], ["O", 0.9245, 0.2277, 0.4827], ["O", 0.9191, 0.4882, 0.4732], ["Ga", 0.0674, 0.0001, 0.3323], ["O", 0.8778, 0.5027, 0.998], ["O", 0.5902, 0.6905, 0.2926], ["Ta", 0.3086, 0.854, 0.9148], ["O", 0.6837, 0.0255, 0.1922], ["O", 0.3361, 0.0657, 0.2556], ["O", 0.748, 0.0686, 0.4086], ["O", 0.7509, 0.8591, 0.8248], ["O", 0.6888, 0.8553, 0.4966], ["O", 0.2224, 0.5497, 0.3646], ["Ga", 0.8813, 0.0799, 0.4962], ["O", 0.3594, 0.2272, 0.4443], ["O", 0.854, 0.7248, 0.3484], ["O", 0.0051, 0.37, 0.6925], ["O", 0.4235, 0.4215, 0.8615], ["O", 0.1209, 0.5382, 0.9333], ["Ga", 0.6069, 0.938, 0.0887], ["Ga", 0.2773, 0.6083, 0.9733], ["Ga", 0.2486, 0.4753, 0.4992], ["Ta", 0.3816, 0.6669, 0.6591], ["O", 0.6267, 0.5506, 0.0779], ["O", 0.1478, 0.3482, 0.4884], ["Ga", 0.3251, 0.9188, 0.5382], ["Ta", 0.5214, 0.5424, 0.3877], ["O", 0.485, 0.8684, 0.183], ["Ga", 0.9869, 0.6226, 0.957], ["O", 0.2508, 0.582, 0.6202], ["Ga", 0.7652, 0.5093, 0.5396], ["O", 0.2249, 0.957, 0.8423], ["O", 0.4356, 0.1587, 0.8205], ["O", 0.2047, 0.3087, 0.9026], ["Ga", 0.7005, 0.737, 0.3944], ["O", 0.4633, 0.8981, 0.8894], ["O", 0.8022, 0.2736, 0.2481], ["Ga", 0.0228, 0.8355, 0.5482], ["O", 0.321, 0.6937, 0.8334], ["O", 0.588, 0.3916, 0.3807], ["O", 0.6072, 0.0635, 0.989], ["O", 0.5099, 0.5841, 0.7117], ["O", 0.3178, 0.0746, 0.6069], ["O", 0.953, 0.0673, 0.2637], ["O", 0.1381, 0.8971, 0.2281], ["Ta", 0.2267, 0.194, 0.5265], ["O", 0.8624, 0.1167, 0.0737], ["O", 0.2543, 0.4886, 0.0845], ["O", 0.6779, 0.4165, 0.6285], ["Ga", 0.01, 0.1738, 0.0381], ["Ta", 0.1001, 0.2747, 0.7653], ["Ga", 0.4544, 0.1481, 0.6584], ["O", 0.4699, 0.3169, 0.6466], ["O", 0.4832, 0.9474, 0.4781], ["O", 0.9092, 0.8398, 0.6645], ["Ta", 0.7212, 0.4829, 0.9604], ["O", 0.1998, 0.7496, 0.0116], ["O", 0.6773, 0.585, 0.4433], ["O", 0.6453, 0.3816, 0.8553], ["Ta", 0.5475, 0.4299, 0.7398]]}, "run_times": ["r²SCAN and HSE06 on the channel's crystal in our DFT code (8 atoms): 26 s on 16 vCPUs (Intel Xeon).", "melt, quench and vibrations of the glass with PET-MAD, 6 runs (110 atoms): 1,133 to 1,298 s each on 4 vCPUs (Intel Xeon).", "r²SCAN relaxation of the glass in our DFT code, 6 runs (110 atoms): 248 to 396 s each on 16 vCPUs (AMD EPYC, Intel Xeon).", "levels of the glass in our DFT code, once with HSE06 and twice with dielectric-dependent PBE0, 6 runs (110 atoms): 344 to 570 s each on 16 vCPUs (AMD EPYC).", "melt and quench of the insulator on the channel with PET-MAD, 10 runs (220 atoms): 1,293 to 3,387 s each on 16 vCPUs (AMD EPYC).", "r²SCAN relaxation of the stack in our DFT code, 10 runs (220 atoms): 102 to 489 s each on 16 vCPUs (AMD EPYC, Intel Xeon)."]}